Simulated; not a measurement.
{"formula": "NaBi2US6", "space_group": "R3", "property": "band gap", "method": {"name": "HSE06, without phonons or spin–orbit coupling", "program": "dft", "known_error": "We have no test on such magnets, and in our tests on four magnetic dioxides of actinides HSE06 missed the measured gap by 0.3 eV on average."}, "notes": ["The least direct gap is taken within one spin.", "Spin–orbit coupling, which is left out, may narrow this gap.", "In our tests on 266 insulators with bismuth, it took 0.45 eV off the gap in the median, and up to 1.7.", "HSE06 with spin–orbit coupling isn't set up here for magnets.", "Coordinates of k are in the reciprocal axes of the conventional cell.", "The remaining notes are on the crystal's structure and ground state.", "A partly filled 5f shell has several states in r²SCAN, and a calculation can end in one that is up to 0.1 eV per atom above the lowest, with another gap and another ranking of the magnetic orders.", "The ground state's moments on uranium are the spins alone, without the orbital moments that spin–orbit coupling brings. The real moments on uranium, and their order, may be quite different, or they may vanish.", "r²SCAN puts the filled 5f levels of uranium too high and the empty ones too low, so the real gap may be much wider than r²SCAN's.", "The ground state's two gaps alone don't show whether spin–orbit coupling has inverted the bands.", "r²SCAN+rVV10 can choose the wrong magnetic order, or give one to a crystal that really has none."], "caution": "The crystal's structure or ground state is in some doubt; see the notes after the results.", "structure": {"cell": {"a": 6.979, "c": 18.47}, "sites": [["Na", "3a", 0, 0, 0], ["Bi", "3a", 0, 0, 0.1995], ["Bi", "3a", 0, 0, 0.707], ["U", "3a", 0, 0, 0.5108], ["S", "9b", 0.0036, 0.6349, 0.7704], ["S", "9b", 0.0409, 0.3754, 0.2678]], "relaxed_in": "r²SCAN+rVV10", "starting_structure": "a calculated one from the Alexandria database"}, "values": {"band_gap_eV": 2.08, "gap_type": "between opposite spins", "valence_top_at": "Γ", "conduction_bottom_at": "zone-boundary point k = (0.5, 0, 0.5)", "least_direct_gap_eV": 2.31, "least_direct_gap_at": "Γ", "band_gap_with_spin_orbit_eV": null}, "ground_state": {"method": "r²SCAN+rVV10", "program": "dft", "energy_above_hull_meV_per_atom": 52, "band_gap_eV": 1.42, "band_gap_with_spin_orbit_eV": 0.94, "magnetic_order": "ferromagnetic", "kind_of_order_is_decided_in_this_method": false}, "notes_on_the_results": {"notes": ["The valence top is in the minority spin, and the conduction bottom in the other.", "The remaining notes are on the crystal's structure and ground state.", "The magnetic order is undecided, since the lowest states are too close to rank with confidence.", "The gap depends on the order: in r²SCAN+rVV10 and on the same k-points, another state, with opposed spins and no net moment, has a gap that is 0.06 eV wider."]}, "run_times": {"this_property": ["HSE06 single point with band energies, 2 runs (10 atoms, 3×3×3 k-mesh, bands at 3 k-points, spin-polarised): 98 s to 4.0 min each on 16 vCPUs (Intel Xeon).", "PBEsol+U single point, 2 runs (10 atoms, 16 k-points, spin-polarised): 13 to 21 s each on 4 vCPUs (Intel Xeon).", "PBEsol+U search for the lowest filling of the orbitals (10 atoms, 16 k-points, spin-polarised, light settings): 2.9 min on 4 vCPUs (Intel Xeon).", "Together these used 1.7 vCPU-hours."]}}